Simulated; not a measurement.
{"material": "Fm-3m Co(111) on Fm-3m ThP(100)", "family": "joints between two conductors", "design": {"substrate": "ThP", "film": "Co Fm-3m", "fit": 1}, "method": "One abrupt interface between two stoichiometric slabs in vacuum, at 0 K, with the film strained to the substrate. Indices are on the axes of each space group's standard setting. Each crystal was relaxed beforehand in r²SCAN+rVV10 in VASP. The learned potential PET-MAD ranked its faces and endings, and with D3 chose the arrangement, and but for magnetic metals and some other magnets set the film's thinning and inner displacements and each slab's far face, which DFT holds as they are. r²SCAN+rVV10 in our DFT code (PAW, 480 eV, dipole correction) relaxed up to 6 Å on each side of the interface, and the same atoms of each slab alone, for up to three pairs of endings. The values are those of the pair with the highest work of separation less the cost of its two cuts, which is the potential's less what the bare slabs gain in DFT.", "check_against_measurements": {"summary": "The works were compared with published values for 30 pairs. The 6 pairs of solid elements, whose values rest on estimated surface energies, were 0.27 J/m² off (root mean square), but the 24 of a metal on a carbide, nitride or boride, mostly measured as liquid drops and then raised by 28% (the median by which the solid metals' calculated surface energies exceed their liquids' measured surface tensions), were 1.3 J/m² too high on average, and their differences hardly beat predicting none (1.15 against 1.26 J/m²). The work functions of 41 faces, nearly all of elements, were 0.31 eV off, and 0.11 eV too low on average. Works between other compounds, and the distance, are unchecked. About a fifth of the library was added after this comparison: most of its magnets, ordered alloys and semimetals, every crystal of over 24 atoms, and those with Pr, Nd or a noble gas.", "properties": {"work of separation": {"bar": "missed, with an error in a change of 1.18 J/m², against a bar of 0.45 and 1.44 for predicting no change", "least_change_taken_as_resolved": "1.45 J/m²"}, "contact potential": {"bar": "missed, with an error in a change of 0.41 eV, against a bar of 0.30 and 0.82 for predicting no change", "least_change_taken_as_resolved": "0.45 eV"}}}, "warnings": ["Nothing tests how far the two crystals would react in time, or whether this interface could be grown. Other faces, endings or oxygen contents can give very different values."], "substrate": {"formula": "ThP", "space_group": "Fm-3m", "lattice_lengths_A": [5.854, 5.854, 5.854], "face": "(100)", "cells_in_the_ending": 1, "outer_planes_before_relaxing": "ThP, ThP at 2.9 Å", "on_the_relaxed_bare_face": "each element's outermost atom lies at a depth of 0.0 Å for P and 0.2 Å for Th", "bare_work_function_eV": 2.9}, "film": {"formula": "Co", "space_group": "Fm-3m", "lattice_lengths_A": [3.502, 3.502, 3.502], "face": "(111)", "cells_in_the_ending": 1, "outer_planes_before_relaxing": "Co, Co at 2.0 Å", "note": "The lattice lengths are the unstrained crystal's, and the bare levels the strained film's.", "bare_work_function_eV": 5.25}, "fit": "10 cells of Co(111) on 3 of ThP(100), with [1-21] along [011], in 51.4 Å² and 84 atoms; the film is strained by +0.3% and −3.5% in the plane and +1.8% along its normal", "values": {"work_of_separation_J_per_m2": 2.68, "shortest_distance_across_A": 2.39, "contact_potential_eV": 2.35}, "standard_errors": {}, "definitions": {"work_of_separation_J_per_m2": "The energy to part the interface into two relaxed slabs, with the film still strained.", "shortest_distance_across_A": "The shortest distance between an atom of the substrate and one of the film.", "contact_potential_eV": "The film's work function less the substrate's, on the bare faces that join."}, "search": ["the learned potential PET-MAD, with D3's dispersion, relaxed 32 placings, and has a work of separation of 3.75 J/m² for this one", "ThP ends, before relaxing and in one cell of its face, in ThP, ThP at 2.9 Å", "the potential has no spin, and was given Ni in place of Co", "in the search, ferromagnetic Co kept its bulk's structure throughout"], "other_endings": [], "bonding": "shortest distance across 2.39 Å (Co–P, the film's atom first); contacts within 1.17 times their covalent radii and 0.7 Å of both atoms' shortest: Co–P 13.6 per nm² at 2.39–2.60 Å, Co–Th 17.5 per nm² at 2.71–3.06 Å", "structure": {"cell_A": [[4.14, 0.0, 0.0], [0.0, 12.419, 0.0], [0.0, 0.0, 34.56]], "symbols": "Th P Th P Th P Th P Th P Th P Th P Th P Th P Th P Th P Th P Co Co Co Co Co Co Co Co Co Co Co Co Co Co Co Co Co Co Co Co Co Co Co Co Co Co Co Co Co Co Co Co Co Co Co Co Co Co Co Co Co Co Co Co Co Co Co Co Co Co Co Co Co Co Co Co Co Co Co Co", "substrate_atoms": 24, "positions_from_the_learned_potential_A": [[2.08, 2.07, 6.86], [0.01, 12.42, 6.66], [0.0, 0.0, 9.65], [2.07, 2.07, 9.64], [2.07, 2.07, 12.59], [4.14, 0.0, 12.51], [4.14, 12.42, 15.33], [2.04, 2.06, 15.68], [2.08, 6.21, 6.86], [0.01, 4.14, 6.66], [0.0, 4.14, 9.65], [2.07, 6.21, 9.64], [2.08, 6.21, 12.59], [0.0, 4.14, 12.51], [0.0, 4.13, 15.33], [2.13, 6.2, 15.72], [2.08, 10.35, 6.86], [0.01, 8.28, 6.66], [0.0, 8.28, 9.65], [2.07, 10.35, 9.64], [2.07, 10.35, 12.59], [0.0, 8.28, 12.51], [4.14, 8.28, 15.33], [2.04, 10.36, 15.68], [3.75, 1.25, 27.9], [0.3, 0.01, 25.84], [3.06, 0.01, 23.79], [3.75, 1.25, 21.73], [0.3, 0.01, 19.67], [3.06, 0.01, 17.61], [3.75, 3.73, 27.9], [0.3, 2.49, 25.84], [3.06, 2.49, 23.79], [3.75, 3.73, 21.73], [0.3, 2.49, 19.67], [3.06, 2.49, 17.61], [1.68, 2.49, 27.9], [2.37, 1.25, 25.84], [0.99, 1.25, 23.79], [1.68, 2.49, 21.73], [2.37, 1.25, 19.67], [0.99, 1.25, 17.61], [3.75, 6.22, 27.9], [0.3, 4.98, 25.84], [3.06, 4.98, 23.79], [3.75, 6.22, 21.73], [0.3, 4.98, 19.67], [3.06, 4.98, 17.61], [1.68, 4.98, 27.9], [2.37, 3.73, 25.84], [0.99, 3.73, 23.79], [1.68, 4.98, 21.73], [2.37, 3.73, 19.67], [0.99, 3.73, 17.61], [3.75, 8.7, 27.9], [0.3, 7.46, 25.84], [3.06, 7.46, 23.79], [3.75, 8.7, 21.73], [0.3, 7.46, 19.67], [3.06, 7.46, 17.61], [1.68, 7.46, 27.9], [2.37, 6.22, 25.84], [0.99, 6.22, 23.79], [1.68, 7.46, 21.73], [2.37, 6.22, 19.67], [0.99, 6.22, 17.61], [3.75, 11.19, 27.9], [0.3, 9.94, 25.84], [3.06, 9.94, 23.79], [3.75, 11.19, 21.73], [0.3, 9.94, 19.67], [3.06, 9.94, 17.61], [1.68, 9.94, 27.9], [2.37, 8.7, 25.84], [0.99, 8.7, 23.79], [1.68, 9.94, 21.73], [2.37, 8.7, 19.67], [0.99, 8.7, 17.61], [1.68, 0.01, 27.9], [2.37, 11.19, 25.84], [0.99, 11.19, 23.79], [1.68, 0.01, 21.73], [2.37, 11.19, 19.67], [0.99, 11.19, 17.61]], "relaxed_positions_A": [[2.08, 2.07, 6.86], [0.01, 12.42, 6.66], [0.0, 0.0, 9.65], [2.07, 2.07, 9.64], [2.07, 2.07, 12.54], [4.14, -0.0, 12.49], [4.12, 12.42, 15.32], [2.06, 2.04, 15.52], [2.08, 6.21, 6.86], [0.01, 4.14, 6.66], [0.0, 4.14, 9.65], [2.07, 6.21, 9.64], [2.09, 6.21, 12.56], [0.01, 4.14, 12.51], [0.02, 4.11, 15.35], [2.11, 6.21, 15.61], [2.08, 10.35, 6.86], [0.01, 8.28, 6.66], [0.0, 8.28, 9.65], [2.07, 10.35, 9.64], [2.07, 10.34, 12.54], [0.01, 8.28, 12.51], [4.16, 8.3, 15.35], [2.06, 10.37, 15.52], [3.84, 1.25, 27.95], [0.39, 0.0, 25.89], [3.15, 0.0, 23.83], [3.79, 1.24, 21.79], [0.32, 0.0, 19.72], [3.01, 0.0, 17.85], [3.84, 3.73, 27.95], [0.39, 2.49, 25.89], [3.15, 2.49, 23.83], [3.79, 3.73, 21.8], [0.28, 2.47, 19.77], [3.01, 2.5, 17.67], [1.77, 2.49, 27.95], [2.46, 1.25, 25.89], [1.08, 1.25, 23.83], [1.72, 2.49, 21.8], [2.37, 1.26, 19.78], [0.97, 1.28, 17.69], [3.84, 6.21, 27.95], [0.39, 4.97, 25.89], [3.15, 4.97, 23.83], [3.79, 6.21, 21.8], [0.28, 4.98, 19.76], [2.95, 5.0, 17.75], [1.77, 4.97, 27.95], [2.46, 3.73, 25.89], [1.08, 3.73, 23.83], [1.72, 4.97, 21.8], [2.38, 3.73, 19.78], [0.94, 3.72, 17.87], [3.84, 8.7, 27.95], [0.39, 7.46, 25.89], [3.15, 7.46, 23.83], [3.79, 8.7, 21.8], [0.28, 7.45, 19.76], [2.95, 7.43, 17.75], [1.77, 7.46, 27.95], [2.46, 6.21, 25.89], [1.08, 6.21, 23.83], [1.72, 7.46, 21.8], [2.34, 6.21, 19.78], [0.88, 6.21, 17.7], [3.84, 11.18, 27.95], [0.39, 9.94, 25.89], [3.15, 9.94, 23.83], [3.79, 11.19, 21.79], [0.29, 9.96, 19.77], [3.01, 9.93, 17.67], [1.77, 9.94, 27.95], [2.46, 8.7, 25.89], [1.08, 8.7, 23.83], [1.72, 9.94, 21.8], [2.38, 8.7, 19.78], [0.94, 8.71, 17.87], [1.77, 0.0, 27.95], [2.46, 11.18, 25.89], [1.08, 11.18, 23.83], [1.72, 0.0, 21.8], [2.37, 11.17, 19.78], [0.97, 11.14, 17.7]], "largest_force_eV_per_A": 0.06}, "run_times": ["structure search with the learned potential PET-MAD and D3 (84 atoms): 73 s on 16 vCPUs (AMD EPYC).", "r²SCAN+rVV10 relaxation of a slab in our DFT code, 3 runs (24 to 84 atoms): 26 to 663 s each on 16 vCPUs (AMD EPYC).", "r²SCAN+rVV10 single point of a slab in our DFT code (84 atoms): 295 s on 60 vCPUs (AMD EPYC).", "r²SCAN+rVV10 single point of a slab in our DFT code, 2 runs (24 to 60 atoms): 14 to 41 s each on 16 vCPUs (AMD EPYC).", "r²SCAN+rVV10 single point of a slab in our DFT code, with no result as it stopped with an error, 2 runs: 436 to 629 s each on 16 vCPUs (AMD EPYC)."]}